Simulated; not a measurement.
{"formula": "CrVO5", "space_group": "Pnma", "property": "refractive index and optical absorption", "method": {"name": "r²SCAN+U by independent particles, moved to HSE06's gap, without excitons, local fields, phonons or spin–orbit coupling", "program": "dft", "known_error": "We have no test on magnets, and in our tests on 54 other crystals with direct gaps over 1.2 eV, it missed the refractive index measured below the gap by 3% on average."}, "notes": ["HSE06 can hold up moments and open a false gap in a compound that is really a metal, as many with one d electron or a mixed valence are.", "The onsets share the error of HSE06's gap. In our tests on seven magnetic oxides of Ti or V, HSE06's gap was 0.9 to 2.2 eV wider than the measured one.", "The remaining notes are on the crystal's structure and ground state.", "r²SCAN+U can choose the wrong magnetic order, or give one to a crystal that really has none.", "A U can give moments to a compound with one d electron that really has none, as it does the metal SrVO₃, and VO₂, whose ions really pair."], "caution": "Some of these results are doubtful; see the notes after them.", "structure": {"cell": {"a": 7.355, "b": 6.558, "c": 7.669}, "sites": [["Cr", "4c", 0.122, 0.25, 0.1246], ["V", "4c", 0.3387, 0.25, 0.737], ["O", "4c", 0.1234, 0.25, 0.6921], ["O", "4c", 0.296, 0.25, 0.9932], ["O", "4c", 0.4399, 0.25, 0.4996], ["O", "8d", 0.1244, 0.0459, 0.25]], "relaxed_in": "r²SCAN+U (U = 1 eV on Cr and 1 eV on V)", "starting_structure": "a calculated one from the Alexandria database"}, "values": {"refractive_index_at_long_wavelengths": 2.37, "electronic_permittivity": 5.61, "refractive_index_at_589_nm": 2.65, "refractive_index_at_589_nm_by_polarisation": {"along a": 2.58, "along b": 2.76, "along c": 2.63}, "birefringence_at_long_wavelengths": 0.073, "birefringence_at_589_nm": 0.183, "abbe_number": null, "onset_of_direct_absorption_at_1_per_μm_eV": 2.37, "onset_above_band_gap_eV": 0.05, "onset_of_direct_absorption_at_10_per_μm_eV": 2.57, "direct_absorption_at_589_nm_per_μm": 0, "efficiency_of_an_ideal_solar_cell_0.5_μm_thick_by_direct_absorption_percent": 14.7}, "ground_state": {"method": "r²SCAN+U", "program": "dft", "energy_above_hull_meV_per_atom": 90, "magnetic_order": "antiferromagnetic"}, "notes_on_the_results": {"notes": ["Every transition is moved up by 1.27 eV, which makes the least direct gap 2.35 eV, as in HSE06. The band gap in HSE06 is 2.32 eV, and without phonons nothing is absorbed between the two.", "The transition across r²SCAN+U's least direct gap is weak: its Kane energy 2|p|²/m is 0.04 eV, as a mean over polarisations (0.00 along a, 0.13 along b and 0.00 along c). That is summed over the 2 transitions within about 0.03 eV of the lowest. The first transition at that point whose mean Kane energy is 1 eV or more lies 2.12 eV higher.", "Some polarisation reaches 1 per μm at 2.35 eV, and at 2.49 eV all of them do, a spread of 0.14 eV. By axis, it is first reached at 2.49 eV along a, 2.35 eV along b and 2.42 eV along c.", "Up to 9 eV, the mean ε₂, smoothed by 0.1 eV, has peaks of 4.7 at 2.9 eV, 7.3 at 4.6 eV and 6.4 at 5.5 eV.", "The mean index rises by 0.5787 from 656 to 486 nm, for an Abbe number of 2.9, which doesn't count, since the crystal absorbs at or near those wavelengths.", "Sunlight (AM1.5G) offers 8.6 mA/cm² above the band gap of 2.32 eV, of which a film 500 nm thick on a mirror, with no reflection at its front, absorbs 7.9. With only the radiative loss of a perfect absorber with that gap, a film's efficiency would be 14.7%. That is as uncertain as the absorption near the edge.", "The shift exceeds the gap that it corrects, so the strength of the absorption near the edge is uncertain. Where that absorption is strong, the index is uncertain too, even at long wavelengths. In a magnet one shift for all transitions is crude, and those within an ion's own shell, which colour many such crystals, are missing.", "The order of its spins splits polarisations that the given structure makes alike, so the spread of the onsets is unsure, and the birefringence may owe something to that order.", "The remaining notes are on the crystal's structure and ground state.", "Another structure of this formula, one built by analogy with a form of VMoO₅, in space group P4/n, lies 13 meV per atom below the crystal."]}, "run_times": {"this_property": ["HSE06 single point with band energies (56 atoms, 12 k-points, bands at 4 k-points, spin-polarised): 71 s on 32 vCPUs (AMD EPYC).", "r²SCAN+U single point with independent-particle optics (56 atoms, 54 k-points, 469 bands, k·p interpolation between the k-points, spin-polarised): 4.9 min on 16 vCPUs (AMD EPYC).", "r²SCAN+U single point with independent-particle optics (56 atoms, 54 k-points, 1 k-point for the optics, 151 empty bands, spin-polarised): 3.8 min on 16 vCPUs (AMD EPYC).", "Together these used 2.9 vCPU-hours."]}}